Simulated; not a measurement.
{"formula": "Zn2NiIrO6", "space_group": "P2_1/c", "property": "band gap", "method": {"name": "HSE06, without phonons or spin–orbit coupling", "program": "dft", "known_error": "In our tests on 44 magnetic insulators of 3d metals, HSE06 missed the measured gap, mostly an edge of absorption, by 0.7 eV on average, and was usually too wide."}, "notes": ["Whether the gap is direct is judged in the zone of the magnetic cell, which is twice as large as the crystal's primitive cell and folds its bands.", "HSE06 with spin–orbit coupling isn't set up here for magnets.", "Spin–orbit coupling, which is left out, may change this gap.", "An atomic sphere holds only a third to three quarters of a 4d or 5d ion's spin.", "The remaining notes are on the crystal's structure and ground state.", "The ground state's band edges weren't searched for again with spin–orbit coupling, so its gap with that may be too wide. The ground state's two gaps alone don't show whether spin–orbit coupling has inverted the bands.", "The magnetic orders were compared without spin–orbit coupling, which is strong on Ir, and can change which is lowest.", "r²SCAN+U can choose the wrong magnetic order, or give one to a crystal that really has none."], "caution": "Some of these results are doubtful; see the notes after them.", "structure": {"cell": {"a": 5.161, "b": 5.151, "c": 9.124, "beta": 123.65}, "sites": [["Zn", "4e", 0.2296, 0.0335, 0.7422], ["Ni", "2a", 0, 0, 0], ["Ir", "2d", 0.5, 0, 0.5], ["O", "4e", 0.1426, 0.0894, 0.2603], ["O", "4e", 0.2351, 0.6685, 0.0574], ["O", "4e", 0.418, 0.1839, 0.076]], "relaxed_in": "r²SCAN+U (U = 2.4 eV on Ni)", "starting_structure": "a calculated one from the Materials Project"}, "values": {"band_gap_eV": 1.39, "gap_type": "indirect", "least_direct_gap_eV": 1.43, "band_gap_with_spin_orbit_eV": null, "sizes_of_the_largest_moments_within_atomic_spheres_μB": {"Ni": 1.68, "Ir": 1.13, "O": 0.24}}, "ground_state": {"method": "r²SCAN+U", "program": "dft", "energy_above_hull_meV_per_atom": 74, "band_gap_eV": 0.34, "band_gap_with_spin_orbit_eV": 0.23, "magnetic_order": "antiferromagnetic"}, "notes_on_the_results": {"notes": ["HSE06 can hold up moments and open a false gap in a compound of a 4d or 5d metal that is really a metal, as many ruthenates and molybdates are."]}, "run_times": {"this_property": ["HSE06 single point with band energies (40 atoms, 16 k-points, bands at 5 k-points, spin-polarised): 2.4 min on 16 vCPUs (AMD EPYC)."]}}